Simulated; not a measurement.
{"material": "P6₃/mcm Sc₅Si₃(10-10) on P6₃/mmc NiAs(10-10)", "family": "joints between two conductors", "design": {"substrate": "NiAs", "film": "Sc5Si3", "fit": 1}, "method": "One abrupt interface between two stoichiometric slabs in vacuum, at 0 K, with the film strained to the substrate. Indices are on the axes of each space group's standard setting. Each crystal was relaxed beforehand in r²SCAN+rVV10 in VASP. The learned potential PET-MAD ranked its faces and endings, and with D3 chose the arrangement, and but for magnetic metals and some other magnets set the film's thinning and inner displacements and each slab's far face, which DFT holds as they are. r²SCAN+rVV10 in our DFT code (PAW, 480 eV, dipole correction) relaxed up to 6 Å on each side of the interface, and the same atoms of each slab alone, for up to three pairs of endings. The values are those of the pair with the highest work of separation less the cost of its two cuts, which is the potential's less what the bare slabs gain in DFT.", "check_against_measurements": {"summary": "The works were compared with published values for 30 pairs. The 6 pairs of solid elements, whose values rest on estimated surface energies, were 0.27 J/m² off (root mean square), but the 24 of a metal on a carbide, nitride or boride, mostly measured as liquid drops and then raised by 28% (the median by which the solid metals' calculated surface energies exceed their liquids' measured surface tensions), were 1.3 J/m² too high on average, and their differences hardly beat predicting none (1.15 against 1.26 J/m²). The work functions of 41 faces, nearly all of elements, were 0.31 eV off, and 0.11 eV too low on average. Works between other compounds, and the distance, are unchecked. About a fifth of the library was added after this comparison: most of its magnets, ordered alloys and semimetals, every crystal of over 24 atoms, and those with Pr, Nd or a noble gas.", "properties": {"work of separation": {"bar": "missed, with an error in a change of 1.18 J/m², against a bar of 0.45 and 1.44 for predicting no change", "least_change_taken_as_resolved": "1.45 J/m²"}, "contact potential": {"bar": "missed, with an error in a change of 0.41 eV, against a bar of 0.30 and 0.82 for predicting no change", "least_change_taken_as_resolved": "0.45 eV"}}}, "warnings": ["Nothing tests how far the two crystals would react in time, or whether this interface could be grown. Other faces, endings or oxygen contents can give very different values."], "caution": "Some of these results are doubtful; see the notes after them.", "substrate": {"formula": "NiAs", "space_group": "P6_3/mmc", "lattice_lengths_A": [3.593, 3.593, 4.999], "face": "(10-10)", "cells_in_the_ending": 1, "outer_planes_before_relaxing": "As, Ni₂ at 1.0 Å, As at 2.1 Å", "on_the_relaxed_bare_face": "each element's outermost atom lies at a depth of 0.0 Å for As and 1.1 Å for Ni", "bare_work_function_eV": 5.02}, "film": {"formula": "Sc5Si3", "space_group": "P6_3/mcm", "lattice_lengths_A": [7.882, 7.882, 5.826], "face": "(10-10)", "cells_in_the_ending": 1, "outer_planes_before_relaxing": "Sc₂, Sc₂ at 0.6 Å, Si₂ at 1.0 Å, Si₂ at 2.5 Å", "on_the_relaxed_bare_face": "each element's outermost atom lies at a depth of 0.0 Å for Sc and 0.6 Å for Si", "note": "The lattice lengths are the unstrained crystal's, and the bare levels the strained film's.", "bare_work_function_eV": 3.18}, "fit": "3 cells of Sc₅Si₃(10-10) on 8 of NiAs(10-10), with [1-213] along [0001], in 143.7 Å² and 224 atoms; the film is strained by +4.3% and +0.0% in the plane and −0.9% along its normal", "values": {"work_of_separation_J_per_m2": 2.76, "shortest_distance_across_A": 2.37, "contact_potential_eV": -1.85}, "standard_errors": {}, "definitions": {"work_of_separation_J_per_m2": "The energy to part the interface into two relaxed slabs, with the film still strained.", "shortest_distance_across_A": "The shortest distance between an atom of the substrate and one of the film.", "contact_potential_eV": "The film's work function less the substrate's, on the bare faces that join."}, "search": ["the learned potential PET-MAD, with D3's dispersion, relaxed 30 placings of 3 pairs of endings, and has a work of separation of 2.99 J/m² for this one", "NiAs ends, before relaxing and in one cell of its face, in As, Ni₂ at 1.0 Å, As at 2.1 Å", "Sc₅Si₃ ends, before relaxing and in one cell of its face, in Sc₂, Sc₂ at 0.6 Å, Si₂ at 1.0 Å, Si₂ at 2.5 Å"], "other_endings": ["in the same DFT with Sc₅Si₃ ending in Sc₂Si₂, Sc₂ at 1.6 Å, Sc₂ at 2.3 Å, Si₂ at 2.7 Å, which ranks 0.18 J/m² behind: contact potential −1.75 eV and work of separation 2.57 J/m², with a bare work function of 3.27 eV for Sc₅Si₃ and Si–Ni nearest across (its joined cell's furthest atom, of As, moved 2.08 Å; less sure, for a rearranged joined cell and the start of a reaction or of mixing)", "in the same DFT with Sc₅Si₃ ending in Si₂, Sc₂ at 0.4 Å, Sc₂ at 1.0 Å, Sc₂Si₂ at 2.7 Å, which ranks 0.39 J/m² behind: contact potential −0.43 eV and work of separation 2.40 J/m², with a bare work function of 4.59 eV for Sc₅Si₃ and Si–Ni nearest across (its joined cell's furthest atom, of As, moved 0.99 Å)"], "bonding": "shortest distance across 2.37 Å (Si–As, the film's atom first); contacts within 1.17 times their covalent radii and 0.7 Å of both atoms' shortest: Si–As 4.9 per nm² at 2.37–2.61 Å, Sc–As 21.6 per nm² at 2.53–3.04 Å, Sc–Ni 23.0 per nm² at 2.56–3.31 Å", "structure": {"cell_A": [[0.0, 9.998, 0.0], [-14.374, 0.0, 0.0], [0.0, 0.0, 38.4]], "symbols": "As Ni Ni As As Ni Ni As As Ni Ni As As Ni Ni As As Ni Ni As As Ni Ni As As Ni Ni As As Ni Ni As As Ni Ni As As Ni Ni As As Ni Ni As As Ni Ni As As Ni Ni As As Ni Ni As As Ni Ni As As Ni Ni As As Ni Ni As As Ni Ni As As Ni Ni As As Ni Ni As As Ni Ni As As Ni Ni As As Ni Ni As As Ni Ni As As Ni Ni As As Ni Ni As As Ni Ni As As Ni Ni As As Ni Ni As As Ni Ni As As Ni Ni As As Ni Ni As Sc Sc Si Si Sc Sc Sc Sc Si Si Si Si Sc Sc Sc Sc Sc Sc Si Si Sc Sc Sc Sc Si Si Si Si Sc Sc Sc Sc Sc Sc Si Si Sc Sc Sc Sc Si Si Si Si Sc Sc Sc Sc Sc Sc Si Si Sc Sc Sc Sc Si Si Si Si Sc Sc Sc Sc Sc Sc Si Si Sc Sc Sc Sc Si Si Si Si Sc Sc Sc Sc Sc Sc Si Si Sc Sc Sc Sc Si Si Si Si Sc Sc Sc Sc", "substrate_atoms": 128, "positions_from_the_learned_potential_A": [[-10.78, 1.25, 7.09], [-8.99, 0.04, 8.14], [-8.98, 2.46, 8.14], [-7.19, 3.75, 8.94], [-8.98, 1.25, 10.13], [-7.19, 9.99, 11.1], [-7.19, 2.51, 11.1], [-8.98, 3.75, 12.12], [-10.78, 1.25, 13.16], [-8.95, 0.04, 14.19], [-9.09, 2.53, 14.19], [-7.18, 3.57, 15.15], [-9.08, 1.28, 16.3], [-10.98, 0.24, 17.14], [-10.85, 2.74, 17.35], [-8.84, 3.82, 18.13], [-10.78, 6.25, 7.09], [-8.99, 5.04, 8.14], [-8.98, 7.46, 8.14], [-7.19, 8.75, 8.94], [-8.98, 6.25, 10.13], [-7.19, 4.99, 11.1], [-7.19, 7.51, 11.1], [-8.98, 8.75, 12.12], [-10.78, 6.25, 13.16], [-8.91, 5.02, 14.22], [-8.98, 7.52, 14.14], [-7.22, 8.79, 15.28], [-8.88, 6.48, 16.27], [-10.65, 5.3, 17.4], [-10.69, 7.76, 17.29], [-9.78, 8.66, 19.72], [-7.19, 1.25, 7.09], [-5.39, 0.04, 8.14], [-5.39, 2.46, 8.14], [-3.6, 3.75, 8.94], [-5.39, 1.25, 10.13], [-3.59, 9.99, 11.1], [-3.59, 2.51, 11.1], [-5.39, 3.75, 12.12], [-7.19, 1.25, 13.16], [-5.4, 9.96, 14.19], [-5.39, 2.46, 14.12], [-3.58, 3.6, 15.09], [-5.34, 1.11, 16.26], [-8.67, 9.22, 17.69], [-7.13, 2.29, 17.32], [-5.32, 3.67, 18.04], [-7.19, 6.25, 7.09], [-5.39, 5.04, 8.14], [-5.39, 7.46, 8.14], [-3.6, 8.75, 8.94], [-5.39, 6.25, 10.13], [-3.59, 4.99, 11.1], [-3.59, 7.51, 11.1], [-5.39, 8.75, 12.12], [-7.19, 6.25, 13.16], [-5.38, 4.97, 14.19], [-5.42, 7.47, 14.17], [-3.62, 8.74, 15.24], [-5.33, 6.22, 16.25], [-7.11, 4.93, 17.04], [-6.9, 7.54, 17.21], [-6.88, 0.27, 18.63], [-3.59, 1.25, 7.09], [-1.8, 0.04, 8.14], [-1.8, 2.46, 8.14], [-0.0, 3.75, 8.94], [-1.8, 1.25, 10.13], [-0.0, 9.99, 11.1], [-14.37, 2.51, 11.1], [-1.8, 3.75, 12.12], [-3.59, 1.25, 13.16], [-1.84, 9.96, 14.17], [-1.74, 2.46, 14.19], [-14.37, 3.74, 15.15], [-1.82, 1.08, 16.26], [-3.59, 9.88, 17.39], [-3.6, 2.34, 17.15], [-1.99, 3.54, 18.31], [-3.59, 6.25, 7.09], [-1.8, 5.04, 8.14], [-1.8, 7.46, 8.14], [-0.0, 8.75, 8.94], [-1.8, 6.25, 10.13], [-0.0, 4.99, 11.1], [-14.37, 7.51, 11.1], [-1.8, 8.75, 12.12], [-3.59, 6.25, 13.16], [-1.82, 4.97, 14.13], [-1.78, 7.48, 14.24], [-0.0, 8.75, 15.28], [-1.71, 6.17, 16.24], [-3.52, 4.89, 17.01], [-3.62, 7.37, 17.18], [-2.02, 8.39, 18.47], [-0.0, 1.25, 7.09], [-12.58, 0.04, 8.14], [-12.58, 2.46, 8.14], [-10.78, 3.75, 8.94], [-12.58, 1.25, 10.13], [-10.78, 9.99, 11.1], [-10.78, 2.51, 11.1], [-12.58, 3.75, 12.12], [-14.37, 1.25, 13.16], [-12.61, 0.08, 14.29], [-12.52, 2.57, 14.14], [-10.78, 3.92, 15.27], [-12.66, 1.54, 16.27], [-0.03, 0.05, 17.36], [-0.21, 2.54, 17.2], [-12.48, 4.25, 18.43], [-0.0, 6.25, 7.09], [-12.58, 5.04, 8.14], [-12.58, 7.46, 8.14], [-10.78, 8.75, 8.94], [-12.58, 6.25, 10.13], [-10.78, 4.99, 11.1], [-10.78, 7.51, 11.1], [-12.58, 8.75, 12.12], [-14.37, 6.25, 13.16], [-12.6, 5.07, 14.26], [-12.55, 7.57, 14.16], [-10.77, 8.83, 15.19], [-12.48, 6.5, 16.3], [-14.17, 5.06, 17.02], [-0.04, 7.49, 17.42], [-12.58, 8.94, 18.25], [-6.82, 1.4, 31.31], [-7.33, 5.68, 31.31], [-10.05, 6.9, 31.18], [-4.1, 0.17, 31.18], [-8.85, 8.54, 29.58], [-5.29, 8.52, 29.58], [-7.07, 3.53, 29.0], [-9.47, 5.2, 29.0], [-6.79, 6.42, 28.72], [-7.35, 0.65, 28.73], [-9.72, 7.35, 27.17], [-4.42, 9.72, 27.17], [-4.68, 6.87, 26.79], [-7.07, 8.54, 26.79], [-7.69, 5.17, 26.18], [-6.45, 1.9, 26.18], [-9.48, 7.67, 24.54], [-4.66, 9.4, 24.54], [-7.75, 0.1, 24.54], [-6.39, 6.97, 24.54], [-6.3, 1.96, 23.0], [-7.74, 5.22, 22.79], [-4.65, 6.9, 22.38], [-7.05, 8.55, 22.2], [-4.36, 9.7, 21.85], [-9.69, 7.09, 21.87], [-7.38, 0.99, 20.88], [-6.43, 6.45, 20.5], [-1.85, 0.95, 19.4], [-4.79, 1.71, 19.89], [-4.94, 8.48, 19.32], [-8.55, 6.54, 18.95], [-11.61, 4.73, 31.31], [-12.12, 9.01, 31.31], [-0.46, 0.23, 31.18], [-8.89, 3.5, 31.18], [-13.64, 1.88, 29.58], [-10.08, 1.86, 29.58], [-11.87, 6.87, 29.0], [-14.26, 8.53, 29.0], [-11.58, 9.75, 28.72], [-12.14, 3.98, 28.73], [-0.14, 0.68, 27.17], [-9.21, 3.06, 27.17], [-9.47, 0.2, 26.79], [-11.86, 1.87, 26.79], [-12.48, 8.5, 26.18], [-11.24, 5.24, 26.18], [-14.27, 1.0, 24.54], [-9.45, 2.74, 24.54], [-12.54, 3.44, 24.54], [-11.18, 0.3, 24.54], [-11.35, 5.29, 22.97], [-12.48, 8.45, 22.93], [-9.53, 0.04, 22.35], [-11.77, 1.99, 22.26], [-8.93, 2.73, 21.89], [-0.02, 0.69, 21.76], [-12.71, 4.24, 20.81], [-11.8, 9.74, 20.67], [-7.0, 3.73, 20.08], [-10.21, 4.3, 20.22], [-9.51, 1.32, 19.21], [-12.98, 1.71, 19.18], [-2.03, 8.07, 31.31], [-2.54, 2.34, 31.31], [-5.26, 3.57, 31.18], [-13.68, 6.84, 31.18], [-4.06, 5.21, 29.58], [-0.5, 5.19, 29.58], [-2.28, 0.2, 29.0], [-4.68, 1.87, 29.0], [-2.0, 3.08, 28.72], [-2.55, 7.31, 28.73], [-4.93, 4.01, 27.17], [-14.0, 6.39, 27.17], [-14.26, 3.53, 26.79], [-2.28, 5.2, 26.79], [-2.9, 1.83, 26.18], [-1.66, 8.57, 26.18], [-4.69, 4.33, 24.54], [-14.24, 6.07, 24.54], [-2.96, 6.77, 24.54], [-1.6, 3.64, 24.54], [-1.67, 8.67, 22.95], [-2.92, 1.79, 22.9], [-0.13, 3.35, 22.36], [-2.19, 5.36, 22.4], [-13.88, 6.27, 21.87], [-4.72, 3.96, 21.86], [-2.55, 7.4, 20.68], [-2.44, 3.33, 20.72], [-11.86, 6.8, 19.77], [-14.35, 8.52, 20.17], [-0.63, 5.4, 19.49], [-4.0, 5.43, 19.53]], "relaxed_positions_A": [[-10.78, 1.25, 7.09], [-8.99, 0.04, 8.14], [-8.98, 2.46, 8.14], [-7.19, 3.75, 8.94], [-8.98, 1.25, 10.13], [-7.19, 9.99, 11.1], [-7.19, 2.51, 11.1], [-8.98, 3.75, 12.12], [-10.78, 1.25, 13.16], [-8.94, 0.04, 14.19], [-9.11, 2.53, 14.22], [-7.19, 3.59, 15.15], [-9.08, 1.24, 16.31], [-10.99, 0.22, 17.15], [-10.85, 2.72, 17.36], [-8.84, 3.81, 18.18], [-10.78, 6.25, 7.09], [-8.99, 5.04, 8.14], [-8.98, 7.46, 8.14], [-7.19, 8.75, 8.94], [-8.98, 6.25, 10.13], [-7.19, 4.99, 11.1], [-7.19, 7.51, 11.1], [-8.98, 8.75, 12.12], [-10.78, 6.25, 13.16], [-8.92, 5.01, 14.21], [-8.99, 7.53, 14.14], [-7.21, 8.84, 15.27], [-8.92, 6.46, 16.24], [-10.62, 5.28, 17.43], [-10.69, 7.72, 17.3], [-9.71, 8.67, 19.91], [-7.19, 1.25, 7.09], [-5.39, 0.04, 8.14], [-5.39, 2.46, 8.14], [-3.6, 3.75, 8.94], [-5.39, 1.25, 10.13], [-3.59, 9.99, 11.1], [-3.59, 2.51, 11.1], [-5.39, 3.75, 12.12], [-7.19, 1.25, 13.16], [-5.37, 9.97, 14.18], [-5.4, 2.46, 14.12], [-3.58, 3.58, 15.11], [-5.36, 1.07, 16.28], [-8.71, 9.18, 17.82], [-7.16, 2.31, 17.27], [-5.32, 3.64, 18.06], [-7.19, 6.25, 7.09], [-5.39, 5.04, 8.14], [-5.39, 7.46, 8.14], [-3.6, 8.75, 8.94], [-5.39, 6.25, 10.13], [-3.59, 4.99, 11.1], [-3.59, 7.51, 11.1], [-5.39, 8.75, 12.12], [-7.19, 6.25, 13.16], [-5.36, 4.96, 14.2], [-5.45, 7.49, 14.19], [-3.61, 8.75, 15.28], [-5.34, 6.22, 16.26], [-7.13, 4.94, 17.04], [-6.99, 7.52, 17.1], [-6.95, 0.38, 18.71], [-3.59, 1.25, 7.09], [-1.8, 0.04, 8.14], [-1.8, 2.46, 8.14], [-0.0, 3.75, 8.94], [-1.8, 1.25, 10.13], [-0.0, 9.99, 11.1], [-14.37, 2.51, 11.1], [-1.8, 3.75, 12.12], [-3.59, 1.25, 13.16], [-1.83, 9.96, 14.16], [-1.73, 2.45, 14.21], [-14.38, 3.74, 15.18], [-1.82, 1.0, 16.28], [-3.61, 9.87, 17.48], [-3.6, 2.31, 17.15], [-2.0, 3.55, 18.31], [-3.59, 6.25, 7.09], [-1.8, 5.04, 8.14], [-1.8, 7.46, 8.14], [-0.0, 8.75, 8.94], [-1.8, 6.25, 10.13], [-0.0, 4.99, 11.1], [-14.37, 7.51, 11.1], [-1.8, 8.75, 12.12], [-3.59, 6.25, 13.16], [-1.83, 4.97, 14.13], [-1.77, 7.48, 14.27], [-0.0, 8.73, 15.34], [-1.72, 6.16, 16.26], [-3.55, 4.89, 17.03], [-3.61, 7.37, 17.18], [-2.09, 8.33, 18.58], [-0.0, 1.25, 7.09], [-12.58, 0.04, 8.14], [-12.58, 2.46, 8.14], [-10.78, 3.75, 8.94], [-12.58, 1.25, 10.13], [-10.78, 9.99, 11.1], [-10.78, 2.51, 11.1], [-12.58, 3.75, 12.12], [-14.37, 1.25, 13.16], [-12.63, 0.07, 14.32], [-12.53, 2.57, 14.13], [-10.78, 3.92, 15.3], [-12.65, 1.56, 16.27], [0.08, 0.06, 17.34], [-0.24, 2.53, 17.2], [-12.46, 4.3, 18.47], [-0.0, 6.25, 7.09], [-12.58, 5.04, 8.14], [-12.58, 7.46, 8.14], [-10.78, 8.75, 8.94], [-12.58, 6.25, 10.13], [-10.78, 4.99, 11.1], [-10.78, 7.51, 11.1], [-12.58, 8.75, 12.12], [-14.37, 6.25, 13.16], [-12.61, 5.07, 14.29], [-12.54, 7.57, 14.17], [-10.76, 8.84, 15.21], [-12.5, 6.52, 16.31], [-14.16, 5.08, 17.05], [-0.09, 7.5, 17.47], [-12.55, 8.95, 18.35], [-6.81, 1.37, 31.38], [-7.32, 5.64, 31.38], [-10.04, 6.87, 31.25], [-4.09, 0.14, 31.25], [-8.85, 8.51, 29.65], [-5.28, 8.49, 29.65], [-7.07, 3.5, 29.07], [-9.46, 5.17, 29.07], [-6.78, 6.39, 28.79], [-7.34, 0.62, 28.8], [-9.71, 7.31, 27.24], [-4.41, 9.69, 27.24], [-4.67, 6.84, 26.86], [-7.06, 8.5, 26.86], [-7.68, 5.13, 26.25], [-6.44, 1.87, 26.25], [-9.47, 7.64, 24.61], [-4.65, 9.37, 24.61], [-7.74, 0.07, 24.61], [-6.38, 6.94, 24.61], [-6.28, 1.95, 23.08], [-7.72, 5.2, 22.85], [-4.65, 6.84, 22.46], [-7.03, 8.53, 22.28], [-4.31, 9.61, 21.88], [-9.67, 7.05, 21.92], [-7.39, 0.97, 20.96], [-6.44, 6.44, 20.59], [-1.81, 0.97, 19.32], [-4.76, 1.67, 19.98], [-5.03, 8.45, 19.3], [-8.49, 6.56, 18.95], [-11.6, 4.7, 31.38], [-12.11, 8.98, 31.38], [-0.46, 0.2, 31.25], [-8.88, 3.47, 31.25], [-13.64, 1.85, 29.65], [-10.07, 1.82, 29.65], [-11.86, 6.84, 29.07], [-14.25, 8.5, 29.07], [-11.58, 9.72, 28.79], [-12.13, 3.95, 28.8], [-0.13, 0.65, 27.24], [-9.2, 3.03, 27.24], [-9.46, 0.17, 26.86], [-11.85, 1.84, 26.86], [-12.47, 8.47, 26.25], [-11.23, 5.2, 26.25], [-14.26, 0.97, 24.61], [-9.44, 2.7, 24.61], [-12.53, 3.41, 24.61], [-11.18, 0.27, 24.61], [-11.37, 5.28, 23.04], [-12.5, 8.43, 23.0], [-9.54, -0.01, 22.42], [-11.73, 1.99, 22.33], [-8.93, 2.67, 21.91], [0.01, 0.65, 21.8], [-12.66, 4.21, 20.87], [-11.85, 9.73, 20.73], [-6.97, 3.71, 20.12], [-10.16, 4.33, 20.29], [-9.55, 1.33, 19.3], [-12.94, 1.74, 19.19], [-2.02, 8.04, 31.38], [-2.53, 2.31, 31.38], [-5.25, 3.54, 31.25], [-13.67, 6.8, 31.25], [-4.05, 5.18, 29.65], [-0.49, 5.16, 29.65], [-2.27, 0.17, 29.07], [-4.67, 1.84, 29.07], [-1.99, 3.05, 28.79], [-2.55, 7.28, 28.8], [-4.92, 3.98, 27.24], [-14.0, 6.36, 27.24], [-14.25, 3.5, 26.86], [-2.27, 5.17, 26.86], [-2.89, 1.8, 26.25], [-1.65, 8.54, 26.25], [-4.68, 4.3, 24.61], [-14.23, 6.04, 24.61], [-2.95, 6.74, 24.61], [-1.59, 3.6, 24.61], [-1.69, 8.66, 23.02], [-2.9, 1.77, 22.94], [-0.09, 3.31, 22.42], [-2.16, 5.35, 22.44], [-13.85, 6.21, 21.91], [-4.67, 3.92, 21.9], [-2.62, 7.43, 20.78], [-2.41, 3.3, 20.75], [-11.81, 6.83, 19.9], [-14.39, 8.47, 20.23], [-0.61, 5.36, 19.53], [-4.01, 5.42, 19.58]], "largest_force_eV_per_A": 0.028}, "notes_on_the_results": {"warnings": ["The joined cell has rearranged, moving an atom of As in NiAs by 2.3 Å and an atom of Sc in Sc₅Si₃ by 2.1 Å, and another search could end elsewhere.", "The crystals have begun to react or mix, and the values include that. These atoms have lost at least half of their shortest bonds to their own crystal, and are bonded to the other: 2 As of NiAs (from Ni to Si) and 1 Sc of Sc₅Si₃ (from Si to Ni)."]}, "run_times": ["structure search with the learned potential PET-MAD and D3 (224 atoms): 649 s on 16 vCPUs (AMD EPYC).", "r²SCAN+rVV10 relaxation of a slab in our DFT code, 7 runs (96 to 224 atoms): 100 to 1,803 s each on 16 vCPUs (AMD EPYC, Intel Xeon).", "r²SCAN+rVV10 single point of a slab in our DFT code, 7 runs (96 to 224 atoms): 101 to 936 s each on 16 vCPUs (AMD EPYC, Intel Xeon)."]}